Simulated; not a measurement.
{"formula": "PaCrAl", "space_group": "C2/m", "property": "orbital make-up of the electronic states", "method": {"name": "r²SCAN, with Löwdin's projections of the states", "program": "our DFT code", "known_error": "In our tests on 61 crystals, our DFT code and VASP agreed within 0.05 eV on a centre and 1 point on a share nine times in ten, but another choice of orbitals often changes a share by 10 to 60% of itself, and typically moves a centre by 0.1 eV, or by 0.3 for an early metal's d and 0.7 for a metal's p."}, "notes": ["Our DFT code projects the states on free atoms' orbitals, made orthogonal by Löwdin's method, and our own script averages over energy, so counts and shares are approximate.", "A shell's centre is the mean energy of the middle 80% of its filled states, over all its element's atoms, and its marks are the means around their 10% and 90% points. Its count includes its share of the bonds, so a formally empty shell has one too.", "Energies are from the Fermi level, and states are counted down to −12 eV, or −17 for Pa 6d, Cr 3d and Al 3p. A shell may have gaps between its marks, so its centre is a mean and needn't be a level. Weight in a distant band can pull a mark far out, and the centre too.", "In reality the 5f states of Pa are much changed by spin–orbit coupling and by correlation, which are left out, so their figures are only a rough guide.", "Densities of states are of both spins, and are converged to about 5%, except beside narrow peaks and in dips. Those at the Fermi level are averaged over about 0.1 eV, so beside a steep edge they take in its tail.", "The rest of the states lies in shells that aren't named, such as most elements' outer s, or in no orbital, as between the atoms. Most metals' empty p shells aren't projected on, so their neighbours' counts and shares take in part of that weight.", "The d shell of Pa is wide enough to take in part of the neighbours' states, so its weight in the filled states and at the Fermi level can be too high.", "The remaining notes are on the crystal's structure and ground state.", "Few compounds of Pa have been made, so a missing competing phase is likelier than usual.", "r²SCAN puts the magnetic metals Cr, Fe and Co too low in energy beside many of their compounds, so one that has been made can seem unstable, most of all where that element is among its competing phases.", "DFT can miss strong correlation in the 5f bands of protactinium, so the real states at the Fermi level may be quite different."], "structure": {"cell": {"a": 10.832, "b": 4.525, "c": 4.642, "beta": 101.5}, "sites": [["Pa", "4i", 0.1321, 0, 0.3048], ["Cr", "4i", 0.1921, 0, 0.8751], ["Al", "4i", 0.4215, 0, 0.2135]], "relaxed_in": "r²SCAN", "starting_structure": "a calculated one from the Open Quantum Materials Database"}, "values": {"filled_shells": {"Pa 6d": {"electrons_per_atom": 3.2, "centre_eV": -2.3, "lower_mark_eV": -5.1, "upper_mark_eV": -0.7}, "Pa 5f": {"electrons_per_atom": 1.7, "centre_eV": -1.05, "lower_mark_eV": -2.4, "upper_mark_eV": -0.2}, "Cr 3d": {"electrons_per_atom": 5.2, "centre_eV": -1.58, "lower_mark_eV": -3.1, "upper_mark_eV": -0.5}, "Al 3p": {"electrons_per_atom": 1.9, "centre_eV": -2.32, "lower_mark_eV": -4.8, "upper_mark_eV": -0.5}}, "states_at_the_fermi_level_per_eV_per_atom": 0.84, "mean_states_per_eV_per_atom_in_ranges_from_the_fermi_level": {"−1.5 to 0 eV": 1.24, "−0.3 to 0 eV": 1.02, "0 to 0.3 eV": 0.76, "0 to 1.5 eV": 1.1}, "shares_at_the_fermi_level_percent": {"Cr 3d": 34, "Pa 5f": 33, "Pa 6d": 12, "Al 3p": 11, "the rest": 9}, "states_at_the_fermi_level_per_eV_per_atom_of_its_element": {"Pa 6d": 0.31, "Pa 5f": 0.83, "Cr 3d": 0.86, "Al 3p": 0.29}}, "ground_state": {"method": "r²SCAN", "program": "our DFT code", "energy_above_hull_meV_per_atom": 106, "magnetic_order": "none"}, "notes_on_the_results": {"notes": ["Within 1.5 eV of the Fermi level the density of states, per eV and atom and averaged over about 0.1 eV, is highest (1.86) at the upper end of that range. Within 1.5 eV of the Fermi level it is lowest (0.43) at +0.45 eV."]}, "run_times": {"this_property": ["Our DFT code, r²SCAN single point with density of states (6 atoms, 648 k-points, 3,840-point k-mesh for the density of states): 2.0 min on 16 vCPUs (Intel Xeon)."]}}